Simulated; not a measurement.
{"material": "amorphous Ge₃₅Sb₃₅Se₃₀", "nominal_atomic_percent": {"Ge": 35.0, "Sb": 35.0, "Se": 30.0}, "how_its_cells_were_made": "A learned potential (a NEP) cooled 6 melts of about 100 atoms (starting temperature 1200 K) at 0.7 K/ps, under 0.3 GPa, and another, PET-MAD, annealed them. VASP, in r²SCAN+rVV10 without spin, then relaxed each glass's atoms and volume at 0 K. The melts were cooled under a load, which was chosen to bring six trial glasses near their measured densities. So fast a quench leaves more disorder than a real glass has, and the composition may really crystallise or unmix.", "cell": "Number 3 of 6. One cell's values scatter about the glass's.", "atoms_in_the_cell": {"Ge": 34, "Sb": 34, "Se": 29}, "structure": {"method": "A learned potential's quench, last relaxed in r²SCAN+rVV10 by our DFT code.", "cubic_cell_side_angstrom": 14.041, "positions_angstrom": {"Ge": [[2.96, 10.64, 5.44], [11.46, 5.85, 4.72], [10.41, 9.16, 11.07], [13.11, 3.52, 1.38], [0.32, 7.87, 6.34], [5.87, 8.26, 6.54], [13.15, 1.01, 4.64], [11.79, 6.19, 8.76], [2.51, 6.95, 7.32], [0.04, 9.92, 2.46], [8.87, 2.31, 0.39], [7.89, 6.27, 9.72], [0.69, 0.64, 6.67], [3.95, 5.27, 2.07], [0.66, 9.83, 4.86], [11.24, 7.9, 0.17], [6.6, 9.38, 4.39], [3.92, 5.28, 12.4], [1.47, 7.06, 9.66], [10.25, 6.74, 10.56], [12.61, 8.4, 8.03], [10.66, 1.08, 13.29], [1.56, 0.1, 1.89], [6.88, 7.44, 11.63], [2.66, 11.15, 11.1], [12.68, 7.91, 2.17], [2.64, 13.18, 5.92], [2.01, 0.3, 12.28], [7.68, 8.31, 8.27], [7.19, 13.79, 12.94], [9.08, 8.95, 0.75], [2.8, 11.88, 0.71], [5.59, 12.38, 11.67], [11.35, 4.0, 3.06]], "Sb": [[7.26, 3.2, 3.59], [11.94, 1.97, 8.31], [6.86, 2.38, 12.68], [0.39, 6.0, 2.55], [10.55, 13.76, 7.16], [7.13, 0.72, 9.26], [5.03, 5.85, 8.83], [13.93, 4.88, 9.58], [9.97, 5.35, 6.95], [2.16, 4.27, 0.12], [11.88, 12.67, 4.31], [8.3, 3.16, 10.29], [7.66, 7.53, 2.63], [3.85, 2.31, 5.43], [5.96, 13.67, 1.31], [0.76, 2.44, 3.11], [7.98, 0.72, 6.45], [8.34, 0.73, 2.52], [13.22, 4.48, 12.46], [8.39, 10.95, 8.73], [5.19, 7.49, 1.17], [9.6, 13.43, 9.91], [9.63, 12.64, 12.97], [13.79, 14.03, 9.16], [11.02, 2.54, 11.04], [6.35, 5.62, 13.42], [5.85, 5.79, 5.24], [9.05, 4.59, 1.78], [9.39, 11.51, 1.68], [11.26, 10.54, 8.9], [10.62, 5.6, 12.94], [6.94, 12.07, 6.51], [8.06, 9.7, 12.39], [2.75, 7.64, 11.95]], "Se": [[3.36, 5.71, 4.4], [12.55, 1.08, 0.58], [4.62, 10.63, 3.73], [5.68, 11.48, 9.5], [4.91, 8.22, 10.46], [9.16, 7.78, 6.44], [5.8, 3.91, 7.04], [4.08, 4.0, 10.38], [3.35, 0.01, 3.75], [13.38, 11.43, 6.07], [13.16, 12.07, 2.07], [8.5, 10.8, 4.83], [13.82, 5.72, 5.28], [11.06, 2.31, 4.76], [1.94, 9.6, 1.13], [1.0, 12.26, 12.87], [0.15, 9.05, 9.72], [11.16, 8.14, 3.99], [0.61, 6.5, 13.63], [3.09, 1.31, 0.06], [3.66, 13.6, 10.7], [3.71, 9.25, 7.33], [4.39, 10.69, 12.9], [6.83, 11.23, 1.41], [0.76, 1.72, 10.88], [5.24, 3.2, 1.94], [1.76, 2.79, 6.88], [4.47, 0.27, 7.0], [12.12, 9.51, 12.73]]}}, "density": {"method": "The volume that VASP's r²SCAN+rVV10 gave after the learned potential's quench.", "known_error": "It was about 4% under the measured density in 32 chalcogenide glasses and films.", "g_per_cm3": 5.34}, "thermal_conductivity": {"method": "Calculated by the harmonic theory of Allen and Feldman, in r²SCAN+rVV10 without spin, by our plane-wave PAW DFT code. That relaxed the cell's atoms again at its volume, to 0.003 eV/Å, and found its force constants by perturbation theory, at 300 eV and Γ. They were interpolated to 4×4×4 wavevectors. The long-ranged forces of the Born charges are left out in this cell, where the filled and empty levels at that k-point, which may be a defect's, lie within 0.5 eV, and the levels there are smeared by 0.05 eV. A mode's diffusivity sums its couplings to the others by the heat flux, and we gave that sum's delta function a Gaussian's standard deviation of 0.41 meV, which is four spacings of the lower half of the modes. The modes have Bose–Einstein statistics, and the structure is frozen at every temperature. Anharmonicity, the long free paths of sound waves, any electrons' heat and a film's interfaces are left out.", "known_error": "It usually reads low, and it failed its check on changes. For about 35 chalcogenide glasses and films at room temperature, it gave a median of about 0.75 of the measured value, and 0.6 to 1.15 for eight in ten. Most bulk selenides read about 0.7, as did Ge₂Sb₂Te₅, the best-measured film, while one laboratory's films and two Te-rich glasses mostly read high. It followed the changes among bulk Ge–Ga–Se glasses, but among like tellurides it did worse than assuming none. Other temperatures are unchecked, and many such glasses soften or crystallise below 600 K.", "at_300_k_w_per_m_k": 0.167, "along_x_y_and_z_at_300_k_w_per_m_k": [0.162, 0.154, 0.185], "by_temperature_w_per_m_k": {"100 K": 0.153, "150 K": 0.161, "200 K": 0.164, "250 K": 0.166, "300 K": 0.167, "400 K": 0.168, "500 K": 0.168, "600 K": 0.168}}, "run_times": ["r²SCAN+rVV10 relaxation, perturbation theory and Allen–Feldman sums in our DFT code (97 atoms): 906 s on 16 vCPUs (AMD EPYC)."]}